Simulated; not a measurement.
{"formula": "Tl2MnSnSe4", "space_group": "I-42m", "property": "Mössbauer parameters", "of": {"nucleus": "119Sn"}, "method": {"name": "r²SCAN+rVV10", "program": "dft", "known_error": "In our tests its isomer shifts missed 27 measured ones by 0.12 mm/s on average, and its splittings were typically a quarter off, and too large for tin(II)."}, "notes": ["The parameters are for atoms at rest. Velocities are for the γ ray of 23.87 keV. The splitting has the sign of eQVzz, for the excited level's tabulated quadrupole moment Q of −132 mb (Stone, IAEA, INDC(NDS)-0833, 2021).", "The hyperfine field rests on the calculated magnetic order, leaves out its orbital and dipolar parts, and isn't given as a value. At Sb in Pd₂MnSb it was 15% too large (Phys. Rev. C 13, OSTI 7362589).", "The isomer shift is against CaSnO₃ or SnO₂, from the density at the nucleus by a straight line that is fitted to the measured shifts of 27 sites. How well it ranks similar crystals hasn't been tested.", "Spin–orbit coupling is left out, which can move the gradients at and beside Tl and Sn. In our tests it moved some heavy elements' by next to nothing, and Bi's in Bi₂Se₃ by over half.", "The gradients are those of the magnetic state, whose order, uneven filling of the orbitals or slight distortion can give a site a gradient or an asymmetry that the structure's symmetry forbids.", "The remaining notes are on the crystal's structure and ground state.", "Without a U, the gap in r²SCAN+rVV10 of a compound with moments on an open d shell can be several times too narrow.", "With spin–orbit coupling a gap in r²SCAN+rVV10 is usually too narrow, so it needn't be nearer the real one than the gap without.", "r²SCAN+rVV10 can choose the wrong magnetic order, or give one to a crystal that really has none."], "caution": "The crystal's structure or ground state is in some doubt; see the notes after the results.", "values": {"sites": {"Sn": {"isomer_shift_mm_per_s": 1.6, "quadrupole_splitting_mm_per_s": 0.22, "Vzz_1e21_V_per_m2": -2.69, "asymmetry": 0.01, "Vzz_axis": "along c", "contact_hyperfine_field_T": null}}}, "structure": {"cell": {"a": 8.057, "c": 6.711}, "sites": [["Tl", "4c", 0, 0.5, 0], ["Mn", "2a", 0, 0, 0], ["Sn", "2b", 0, 0, 0.5], ["Se", "8i", 0.1702, 0.1702, 0.253]], "relaxed_in": "r²SCAN+rVV10", "starting_structure": "a calculated one, made by putting other elements into a structure from the Materials Project or the Crystallography Open Database and relaxing it with the learned potential PET-OMat"}, "ground_state": {"method": "r²SCAN+rVV10", "program": "dft", "energy_above_hull_meV_per_atom": 0, "magnetic_order": "antiferromagnetic"}, "notes_on_the_results": {"notes": ["At Sn the calculation gives a contact hyperfine field of zero.", "By Löwdin's projections, Sn's valence shell holds 1.26 s and 2.08 p electrons, of which the p orbital along the axis of Vzz holds 0.72 electrons, and the two across it 0.68 each on average. These counts move charge from anions to cations, so they compare only between sites with like neighbours, and to about 0.03 electron. In our tests an imbalance of under 0.2 electron followed the gradient poorly. In a few test crystals an s electron was worth about +3.6 mm/s of shift, and a p electron −0.4.", "The remaining notes are on the crystal's structure and ground state.", "In its magnetic order, a distortion shifts atoms by up to 0.01 Å, which is averaged out in the structure that is given."]}, "run_times": {"this_property": ["r²SCAN+rVV10 single point with electric field gradients (16 atoms, 108 k-points, spin-polarised): 70 s on 16 vCPUs (Intel Xeon).", "r²SCAN+rVV10 single point (16 atoms, 108 k-points, spin-polarised): 86 s on 16 vCPUs (Intel Xeon).", "Together these used 42 vCPU-minutes."]}}